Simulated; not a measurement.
{"title": "The residual resistivity of Al (fcc) with Ti on sites of Al, 12.0 for each 100 of all its sites", "composition, at.%": {"Al": 88.0, "Ti": 12.0}, "the perfect crystal": "Al (fcc), Fm-3m (225)", "series": ["The residual resistivity of Al (fcc) with Ti on sites of Al", "The residual resistivity of Al (fcc) with defects, about 12 for each 100 of all the crystal's sites", "The residual resistivity of metals with Ti on sites of the host, about 12 for each 100 of all the crystal's sites"], "method": "The Kubo–Greenwood formula, summed by our own script on the levels and velocities of plane-wave PAW DFT in VASP 6.6.1, in r²SCAN, PBEsol and LDA, all on structures that PBEsol relaxed at 400 eV on 2×2×2 k-points. Each method has one self-consistent run on each cell, on 8 other inequivalent k-points, at 400 eV, with a Gaussian smearing of 0.1 eV and the PBE PAW datasets Al and Ti_pv. The runs have no spin, and no moments were tried. A periodic cell conducts perfectly by itself, so each one's conductivity, as a mean over directions, was summed with an added scattering rate η of 0.1 to 0.5 eV (a Lorentzian's half width), and fitted to 1/(ρ + aη) + cη. The result is the cells' mean ρ, and the extrapolation is our own. The atoms are at rest, so it leaves out phonons, as well as grain boundaries, surfaces, spin–orbit coupling and localisation beyond the cell.", "structures found by": "Three supercells of different shapes each had 208 Al sites. In each, 25 random Al atoms were replaced by Ti. Each cell was shaken and relaxed on the learned potential PET-MAD, and PBEsol then relaxed its atoms and its cell. The disorder is frozen in, and wasn't annealed. We didn't calculate whether the crystal would hold so much, or would hold it in this form, so a real film may instead have other defects, clusters or a second phase.", "our tests": "We compared about 680 of our results with about 3 defects for each 100 sites, in PBEsol, with the dilute limit by another method and program, which they needn't match exactly. In hosts with ample carriers, about 530 defects with no spin gave a median of 0.99 times that limit, with four fifths between 0.78 and 1.22 times, and all between 0.3 and 2.5. Another 70 weak scatterers, whose limit is under 5 µΩ·cm, gave 0.8 to 2.3 times, and 34 that were run with spin 0.2 to 1.9. In semimetals and other hosts with few carriers, 46 gave 0.1 to 3.3 times. That leaves out the cases that we call unresolved and ten whose guests lay in another place, and no larger amount was compared. The functionals share these errors, so their spread is no bound on them.", "lab check": "This method narrowly passed its lab check on crystals. r²SCAN (or PBEsol, for three with moments) was off by a factor of 1.32 on average, where our limit for passing is 1.35, against the measured residual resistivities of 21 crystals with 2 to 26% of vacancies or solutes. It gave 0.6 to 1.3 times the measured value, but 3.5 times for one nitride whose perfect crystal is unstable. It put in the right order all ten pairs that differ only in amount, and whose measured values differ by over 20%. None had interstitials or exchanged atoms, and none was of NiAl, TiN, Ru, Mo, Rh or Ir.", "results": {"r²SCAN": {"the residual resistivity, in µΩ·cm": 67.8, "the same from each cell alone, µΩ·cm": [68.4, 67.6, 67.4], "the same from η of 0.2 to 0.6 eV, µΩ·cm": 68.3, "the same for the perfect crystal, which should give zero, µΩ·cm": 0.0, "states at the Fermi level, per eV and atom": 0.47, "the perfect crystal's states there": 0.41}, "PBEsol": {"the residual resistivity, in µΩ·cm": 67.4, "the same from each cell alone, µΩ·cm": [68.1, 66.8, 67.3], "the same from η of 0.2 to 0.6 eV, µΩ·cm": 67.6, "the same for the perfect crystal, which should give zero, µΩ·cm": 0.1, "states at the Fermi level, per eV and atom": 0.51, "the perfect crystal's states there": 0.43}, "LDA": {"the residual resistivity, in µΩ·cm": 67.6, "the same from each cell alone, µΩ·cm": [68.3, 66.9, 67.5], "the same from η of 0.2 to 0.6 eV, µΩ·cm": 67.7, "the same for the perfect crystal, which should give zero, µΩ·cm": 0.1, "states at the Fermi level, per eV and atom": 0.52, "the perfect crystal's states there": 0.42}}, "the methods' range, as % of their mean": 1, "the resistivity over the number of defects for each 100 of all the sites, µΩ·cm": {"r²SCAN": 5.6, "PBEsol": 5.6, "LDA": 5.6}, "each element's rough share of the states at the Fermi level within the atoms' spheres, in r²SCAN, %": {"Al": 35, "Ti": 65}, "the relaxed cells, in PBEsol": {"density, g/cm³": 3.04, "the perfect crystal's density, g/cm³": 2.76, "swelling over the perfect crystal with as many sites, % by volume (unsure by 0.5 points or more)": -0.7, "the largest principal strain of any cell against the perfect crystal, at equal volumes, % (unsure by up to 2 points)": 0.7, "rms move of the atoms from their sites, Å": 0.07, "shortest and typical distance from an atom of the first element to the nearest of the second, Å": {"Ti–Ti": [2.75, 2.88], "Ti–Al": [2.71, 2.76], "Al–Al": [2.7, 2.79]}}, "the first cell": {"vectors, Å": [[4.038, -10.0, 10.011], [3.992, -8.015, -12.009], [14.061, 6.005, 0.034]], "atoms, Å": [["Al", 18.06, -4.01, -10.01], ["Al", 18.07, -5.99, -7.99], ["Al", 18.05, -7.96, -5.99], ["Al", 16.12, -12.0, -4.02], ["Al", 18.1, -10.05, -3.96], ["Al", 20.1, -7.99, -3.92], ["Al", 18.09, -11.97, -1.89], ["Al", 12.11, -6.02, -10.01], ["Al", 14.04, -3.95, -9.97], ["Al", 16.05, -1.98, -9.96], ["Al", 10.04, -10.02, -7.99], ["Al", 12.05, -8.05, -7.98], ["Al", 14.02, -6.0, -7.98], ["Al", 16.04, -3.99, -7.96], ["Al", 10.01, -11.96, -5.99], ["Al", 12.06, -10.01, -5.93], ["Al", 14.05, -7.99, -5.96], ["Al", 16.03, -5.98, -5.98], ["Al", 18.13, -4.03, -5.97], ["Al", 9.98, -14.03, -4.01], ["Al", 12.04, -12.05, -3.92], ["Al", 14.09, -10.02, -3.96], ["Al", 16.09, -7.99, -3.98], ["Al", 18.11, -5.99, -3.94], ["Al", 10.04, -16.02, -1.98], ["Al", 12.01, -14.02, -1.93], ["Al", 14.07, -12.09, -1.96], ["Al", 16.03, -10.07, -1.97], ["Al", 18.06, -8.04, -1.97], ["Al", 18.03, -10.05, 0.04], ["Al", 20.05, -8.04, 0.02], ["Al", 6.04, -8.06, -10.05], ["Al", 10.08, -4.07, -10.0], ["Al", 7.97, -8.02, -8.06], ["Al", 10.03, -6.03, -8.08], ["Al", 13.96, -1.99, -7.99], ["Al", 16.03, -0.05, -7.92], ["Al", 7.95, -10.0, -6.07], ["Al", 10.02, -8.03, -6.02], ["Al", 12.01, -6.02, -6.01], ["Al", 13.99, -4.03, -5.95], ["Al", 16.06, -2.07, -5.95], ["Al", 8.0, -11.96, -3.97], ["Al", 9.99, -10.02, -3.97], ["Al", 12.05, -8.02, -3.95], ["Al", 14.06, -5.99, -3.93], ["Al", 16.1, -4.03, -3.93], ["Al", 8.04, -14.09, -1.95], ["Al", 10.0, -12.06, -1.93], ["Al", 12.05, -10.05, -1.97], ["Al", 14.08, -7.99, -1.99], ["Al", 18.06, -3.97, -1.93], ["Al", 7.98, -16.01, -0.01], ["Al", 12.01, -12.03, 0.05], ["Al", 14.06, -10.02, 0.01], ["Al", 16.04, -8.0, 0.03], ["Al", 18.06, -6.05, 0.02], ["Al", 14.08, -12.01, 2.03], ["Al", 16.0, -10.03, 2.04], ["Al", 18.07, -8.04, 2.07], ["Al", 4.03, -8.04, -8.01], ["Al", 6.05, -6.07, -8.04], ["Al", 8.01, -4.06, -8.05], ["Al", 8.01, -6.05, -6.0], ["Al", 10.0, -4.08, -6.07], ["Al", 11.97, -2.05, -6.0], ["Al", 14.05, -0.03, -5.96], ["Al", 6.06, -10.0, -3.96], ["Al", 7.95, -8.04, -4.01], ["Al", 10.01, -6.01, -3.98], ["Al", 12.02, -4.03, -3.92], ["Al", 14.07, -2.03, -3.93], ["Al", 16.09, -0.02, -3.99], ["Al", 6.08, -11.96, -1.92], ["Al", 10.04, -8.06, -2.01], ["Al", 11.98, -5.99, -1.97], ["Al", 14.14, -4.02, -1.95], ["Al", 16.16, -1.95, -1.97], ["Al", 8.07, -12.04, 0.02], ["Al", 10.04, -10.0, 0.02], ["Al", 12.06, -8.02, -0.01], ["Al", 14.09, -6.0, -0.03], ["Al", 16.12, -4.03, -0.03], ["Al", 8.02, -14.04, 2.01], ["Al", 10.03, -12.0, 2.02], ["Al", 12.09, -9.99, 2.08], ["Al", 14.05, -8.0, 2.07], ["Al", 16.06, -6.01, 2.07], ["Al", 18.09, -4.03, 1.99], ["Al", 16.03, -7.99, 4.07], ["Al", 18.13, -6.01, 4.06], ["Al", 4.04, -6.01, -6.0], ["Al", 6.09, -3.99, -5.99], ["Al", 8.07, -1.98, -6.01], ["Al", 4.08, -8.02, -4.04], ["Al", 8.01, -4.02, -3.97], ["Al", 9.99, -2.06, -4.03], ["Al", 12.04, -0.03, -3.96], ["Al", 14.06, 1.96, -3.98], ["Al", 6.0, -8.01, -1.97], ["Al", 7.97, -5.98, -2.03], ["Al", 12.05, -2.01, -1.97], ["Al", 14.08, 0.0, -1.94], ["Al", 6.03, -9.95, -0.01], ["Al", 8.05, -8.01, -0.01], ["Al", 10.0, -5.99, -0.03], ["Al", 12.02, -4.03, -0.02], ["Al", 14.09, -2.0, -0.03], ["Al", 16.12, 0.01, 0.01], ["Al", 6.02, -12.01, 2.02], ["Al", 8.04, -9.98, 2.04], ["Al", 10.08, -8.0, 2.03], ["Al", 12.04, -6.01, 2.01], ["Al", 14.06, -4.02, 1.97], ["Al", 16.07, -2.02, 2.0], ["Al", 8.04, -12.03, 4.04], ["Al", 10.06, -9.96, 4.07], ["Al", 12.06, -8.01, 4.16], ["Al", 14.01, -5.96, 4.06], ["Al", 16.08, -3.98, 3.99], ["Al", 14.02, -7.99, 6.07], ["Al", 16.11, -5.96, 5.98], ["Al", 4.05, -4.05, -4.03], ["Al", 6.07, -2.02, -3.97], ["Al", 8.02, 0.01, -3.95], ["Al", 4.09, -6.02, -2.0], ["Al", 11.99, 2.01, -1.99], ["Al", 13.99, 4.06, -2.01], ["Al", 5.99, -6.0, 0.0], ["Al", 8.04, -3.94, -0.01], ["Al", 12.03, -0.01, -0.02], ["Al", 14.0, 2.05, -0.02], ["Al", 6.02, -8.0, 1.99], ["Al", 8.06, -6.0, 2.01], ["Al", 10.07, -3.99, 2.04], ["Al", 12.07, -2.02, 2.03], ["Al", 14.06, 0.01, 1.97], ["Al", 6.01, -9.96, 4.03], ["Al", 8.04, -7.97, 4.05], ["Al", 10.09, -6.03, 4.09], ["Al", 12.08, -3.99, 4.09], ["Al", 14.09, -1.99, 4.01], ["Al", 16.07, 0.04, 4.02], ["Al", 5.97, -12.0, 5.97], ["Al", 8.05, -9.98, 6.01], ["Al", 16.08, -2.0, 6.03], ["Al", 12.13, -7.96, 8.01], ["Al", 14.1, -5.88, 7.99], ["Al", 16.08, -3.99, 8.04], ["Al", 1.99, -3.98, -2.02], ["Al", 4.02, -1.99, -2.07], ["Al", 6.08, 0.02, -1.99], ["Al", 4.04, -3.96, -0.05], ["Al", 6.03, -2.0, -0.05], ["Al", 8.09, -0.05, -0.03], ["Al", 10.05, 2.02, -0.07], ["Al", 4.01, -5.98, 2.0], ["Al", 6.05, -3.99, 2.03], ["Al", 8.07, -2.02, 2.0], ["Al", 10.06, -0.04, 2.04], ["Al", 12.03, 2.03, 1.99], ["Al", 4.0, -7.96, 4.01], ["Al", 6.0, -5.97, 4.05], ["Al", 8.07, -4.0, 4.06], ["Al", 10.09, -2.0, 4.11], ["Al", 12.08, 0.04, 4.04], ["Al", 5.95, -7.96, 6.0], ["Al", 8.02, -6.0, 6.03], ["Al", 10.07, -4.0, 6.08], ["Al", 12.13, -1.99, 6.05], ["Al", 5.98, -9.97, 7.95], ["Al", 8.03, -7.95, 8.01], ["Al", 10.13, -6.01, 8.07], ["Al", 2.02, -1.97, -0.07], ["Al", 4.05, 0.01, -0.02], ["Al", 6.12, 2.05, 0.06], ["Al", 2.02, -3.98, 1.93], ["Al", 4.03, -2.03, 2.01], ["Al", 6.04, 0.01, 1.98], ["Al", 3.97, -3.97, 4.02], ["Al", 3.99, -5.92, 6.03], ["Al", 3.96, -8.04, 8.03], ["Al", 22.04, -11.99, -1.93], ["Ti", 16.21, -13.96, -1.96], ["Ti", 20.03, -10.0, -1.93], ["Ti", 15.99, -12.01, 0.02], ["Ti", 8.02, -6.03, -10.1], ["Ti", 5.97, -10.06, -8.08], ["Ti", 12.07, -4.03, -8.01], ["Ti", 5.98, -12.03, -5.98], ["Ti", 16.12, -6.06, -2.0], ["Ti", 10.01, -14.09, 0.07], ["Ti", 5.99, -8.04, -6.07], ["Ti", 8.07, -10.01, -1.94], ["Ti", 14.11, -9.98, 4.12], ["Ti", 6.04, -6.0, -4.06], ["Ti", 9.98, -3.94, -1.98], ["Ti", 18.03, -3.94, 5.98], ["Ti", 16.06, 1.96, -5.99], ["Ti", 6.03, -3.99, -2.02], ["Ti", 8.03, -2.0, -1.98], ["Ti", 10.05, -0.11, -2.07], ["Ti", 3.99, -7.99, 0.09], ["Ti", 10.12, -2.0, 0.07], ["Ti", 9.99, -7.97, 6.08], ["Ti", 12.04, -5.93, 6.09], ["Ti", 14.16, -3.94, 5.96], ["Ti", 12.01, 4.06, 0.07]]}, "run_times": ["relaxations with the learned potential PET-MAD, and not DFT, 4 runs (208 atoms): 21 to 49 s each on 4 vCPUs (AMD EPYC, Intel Xeon).", "PBEsol relaxation, in VASP, 4 runs (208 atoms): 243 to 1,354 s each on 32 vCPUs (AMD EPYC).", "r²SCAN single point with optical matrix elements, in VASP, 6 runs (208 atoms): 614 to 3,415 s each on 32 vCPUs (AMD EPYC, Intel Xeon).", "PBEsol single point with optical matrix elements, in VASP, 6 runs (208 atoms): 307 to 1,494 s each on 32 vCPUs (AMD EPYC, Intel Xeon).", "LDA single point with optical matrix elements, in VASP, 6 runs (208 atoms): 200 to 1,490 s each on 32 vCPUs (AMD EPYC, Intel Xeon)."]}